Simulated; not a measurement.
{"formula": "Co2MnSe4", "space_group": "Fd-3m", "property": "relaxed structure and formation energy", "method": {"name": "r²SCAN", "program": "dft", "known_error": "On compounds other than oxides and halides in our tests, it missed measured formation enthalpies by 0.06 eV per atom and volumes by 1.6% on average. Its competing phases and elements may have used any of our builds. Put on one zero, their energies agreed within 0.13 meV per atom in nine of ten, but about one magnetic run in fifty ended in another state."}, "notes": ["A learned potential took the relaxation's first steps, and DFT finished it. No distortion of lower symmetry was looked for, except any that an order of spins or orbitals brings, so the crystal may be unstable against one.", "The hull is built from a list of measured and predicted phases of these elements, in the same method. Most of those were relaxed by a learned potential and then loosely by DFT, which in a few left the potential's cell as it was.", "In our tests the cohesive energies of 22 transition metals missed by 0.4 eV per atom on average, and a compound carries its elements' errors in proportion.", "r²SCAN can choose the wrong magnetic order, or give one to a crystal that really has none."], "caution": "Some of these results are doubtful; see the notes after them.", "values": {"formation_energy_eV_per_atom": -0.482, "energy_above_hull_meV_per_atom": 28, "cohesive_energy_eV_per_atom": 3.74, "band_gap_eV": 0.75, "gap_is_direct": false, "least_direct_gap_eV": 0.85, "density_g_per_cm3": 6.15, "volume_Å3_per_atom": 18.84, "magnetic_order": "antiferromagnetic", "kind_of_order_is_decided_in_this_method": true, "net_moment_μB_per_formula_unit": 0.0, "dimensions_of_bonding": 3, "is_polar": false, "nearest_neighbours_Å": {"Co–Se": 2.4, "Mn–Se": 2.47}, "neighbours": {"Co": "6 Se at 2.40 Å [CoSe₆ octahedron, angles 82 to 98°]", "Mn": "4 Se at 2.47 Å [MnSe₄ tetrahedron]", "Se": "3 Co at 2.40 Å and 1 Mn at 2.47 Å"}, "shortest_distances_of_other_pairs_Å": {"Co–Co": 3.6}, "lowest_mixture_of_other_formulas": [{"formula": "Co3Se4", "space_group": "Fd-3m", "share_of_atoms": 0.5, "formation_energy_eV_per_atom": -0.339, "structure_is_from": "the Materials Project"}, {"formula": "MnSe", "space_group": "F-43m", "share_of_atoms": 0.286, "formation_energy_eV_per_atom": -0.94, "structure_is_from": "the Materials Project"}, {"formula": "CoSe2", "space_group": "Pnnm", "share_of_atoms": 0.214, "formation_energy_eV_per_atom": -0.335, "structure_is_from": "the Materials Project"}], "energy_above_that_mixture_meV_per_atom": 28}, "structure": {"origin_choice": 2, "cell": {"a": 10.179}, "sites": [["Co", "16c", 0, 0, 0], ["Mn", "8b", 0.375, 0.375, 0.375], ["Se", "32e", 0.2349, 0.2349, 0.2349]], "relaxed_in": "r²SCAN", "before_relaxation": {"source": "a calculated one from the Alexandria database", "space_group": "Fd-3m", "origin_choice": 2, "cell": {"a": 10.189}, "sites": [["Co", "16c", 0, 0, 0], ["Mn", "8b", 0.375, 0.375, 0.375], ["Se", "32e", 0.235, 0.235, 0.235]]}}, "notes_on_the_results": {"notes": ["Through its 6 Se, Co shares edges with 6 Co, and corners with 6 Mn. Through its 4 Se, Mn shares corners with 12 Co.", "The formation energy is relative to ferromagnetic fcc Co (lower in r²SCAN than its usual form), antiferromagnetic δ-Mn (lower in r²SCAN than its usual form) and trigonal Se.", "The MnSe in the mixture lies 40 meV per atom below its usual form, which is in space group Fm-3m (COD 1541251).", "Another structure of this formula, one built by analogy with a form of NiCo₂Se₄, in space group C2/m, lies 17 meV per atom above the crystal.", "The band gap is indirect, from a point near k = (0.33, 0.33, 0) to X. The least direct gap lies at X. Here k is in the reciprocal axes of the conventional cell.", "Without a U, the gap in r²SCAN of a compound with moments on an open d shell can be several times too narrow."]}, "run_times": {"relaxation_and_ground_state": ["The learned potential PET-OMat, first guess at the structure, which DFT may not use (14 atoms): 7 s on 4 vCPUs (Intel Xeon).", "r²SCAN single point, 7 runs (14 atoms, spin-polarised): from 14 s (4×4×4 k-mesh) to 36 s (6×6×6 k-mesh, light settings) on 4 vCPUs (AMD EPYC), summing to 2.8 min.", "r²SCAN single point, 3 runs (14 atoms, 6×6×6 k-mesh, spin-polarised, light settings): 26 to 47 s each on 16 vCPUs (AMD EPYC), summing to 1.8 min.", "r²SCAN relaxation, 2 runs (14 atoms, spin-polarised, 5 steps): 19 s (6×6×6 k-mesh) and 20 s (5×5×5 k-mesh) on 16 vCPUs (AMD EPYC).", "r²SCAN single point, 2 runs (14 atoms, 6×6×6 k-mesh, spin-polarised, light settings): 55 s each on 4 vCPUs (AMD EPYC).", "r²SCAN single point, 4 runs (14 atoms, 6×6×6 k-mesh, spin-polarised, light settings): 37 to 77 s each on 16 vCPUs (AMD EPYC), summing to 3.8 min.", "r²SCAN single point with band energies (14 atoms, 5×5×5 k-mesh, bands at 34 k-points, spin-polarised): 24 s on 16 vCPUs (AMD EPYC).", "r²SCAN single point with band energies (14 atoms, 5×5×5 k-mesh, bands at 13 k-points, spin-polarised): 48 s on 4 vCPUs (AMD EPYC).", "Together these used 2.1 vCPU-hours."]}}